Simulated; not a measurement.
{"formula": "BaMgZn4Al2", "space_group": "R-3m", "property": "electric field gradients and quadrupole couplings", "method": {"name": "r²SCAN", "program": "dft", "known_error": "In our tests on 74 crystals, 83 quadrupole couplings of various elements lay typically 10% from the measured ones, and within 25% four times in five, though small ones can be far off."}, "notes": ["The gradients are for atoms at rest. Vzz is the tensor's principal value of largest size. A coupling is the size of eQVzz/h, for the isotope's tabulated quadrupole moment Q (Stone, IAEA, INDC(NDS)-0833, 2021). A site's number counts its element's sites in the structure's order."], "caution": "Some of these results are doubtful; see the notes after them.", "values": {"sites": {"Ba": {"Vzz_1e21_V_per_m2": -3.02, "asymmetry": 0.0, "isotope": "137Ba", "quadrupole_coupling_size_MHz": 17.2, "highest_NQR_line_MHz": 8.62}, "Mg": {"Vzz_1e21_V_per_m2": -0.67, "asymmetry": 0.0, "isotope": "25Mg", "quadrupole_coupling_size_MHz": 3.23, "highest_NQR_line_MHz": 0.968}, "Zn1": {"Vzz_1e21_V_per_m2": 4.49, "asymmetry": 0.0, "isotope": "67Zn", "quadrupole_coupling_size_MHz": 13.3, "highest_NQR_line_MHz": 3.98}, "Zn2": {"Vzz_1e21_V_per_m2": 0.63, "asymmetry": 0.0, "isotope": "67Zn", "quadrupole_coupling_size_MHz": 1.85, "highest_NQR_line_MHz": 0.556}, "Al": {"Vzz_1e21_V_per_m2": 1.81, "asymmetry": 0.0, "Vzz_axis": "along c", "isotope": "27Al", "quadrupole_coupling_size_MHz": 6.4, "highest_NQR_line_MHz": 1.92}}}, "structure": {"cell": {"a": 4.369, "c": 30.17}, "sites": [["Ba", "3a", 0, 0, 0], ["Mg", "3b", 0, 0, 0.5], ["Zn", "6c", 0, 0, 0.1231], ["Zn", "6c", 0, 0, 0.4089], ["Al", "6c", 0, 0, 0.2323]], "relaxed_in": "r²SCAN", "starting_structure": "a calculated one from the Alexandria database"}, "ground_state": {"method": "r²SCAN", "program": "dft", "energy_above_hull_meV_per_atom": 110, "magnetic_order": "none"}, "notes_on_the_results": {"notes": ["By Löwdin's projections, Al's p orbital along the axis of Vzz holds 1.07 electrons, and the two across it 1.14 each on average. These counts move charge from anions to cations, so they compare only between sites with like neighbours, and to about 0.03 electron. In our tests an imbalance of under 0.2 electron followed the gradient poorly.", "At Ba, Mg, Zn1 and Zn2, a coarser mesh of k-points may change the gradient by up to a quarter, or by 0.04 × 10²¹ V/m² where it is small."]}, "run_times": {"this_property": ["r²SCAN single point with electric field gradients, 2 runs (8 atoms): 11 s (1,350 k-points) and 20 s (2,700 k-points) on 16 vCPUs (Intel Xeon).", "r²SCAN single point (8 atoms, 675 k-points): 18 s on 4 vCPUs (Intel Xeon).", "Together these used 9.5 vCPU-minutes."]}}